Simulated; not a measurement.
{"material": "amorphous SiO₂/largely crystalline HfO₂ with an oxide layer of Ga", "family": "dipole layers between amorphous silica and largely crystalline hafnia", "design": {"dopant": "Ga", "codopant": null, "share": 50}, "added_cations_1e14_per_cm2": {"Ga": 7.26}, "method": "Learned potentials made this structure. NEP89 quenched the two films, and PET-MAD relaxed them, and then, with every mass set to 25 u, melted the middle of the stack at 5000 K, held it at 3200 K for 4.5 ps, cooled it to 1400 K in 9 ps and then to 100 K, and relaxed it. r²SCAN at 500 eV (PAW, Γ point, dipole correction) then relaxed it for up to 12 steps, towards 0.12 eV/Å. Atoms tagged 0 stayed where the potentials put them, and those tagged 2 moved as one body. The undoped stacks' and crystalline oxides' values were calculated beforehand in the DFT code, with the same PAW files. A threshold shift is the vacuum step of a blank, which is the same stack with a layer of HfO₂, less this stack's.", "check_against_measurements": "This method missed its check: for six elements, differences between mean shifts were 0.32 V off, where 0.25 was allowed and predicting no change gives 0.44. That supports a large change's direction, and not its size. The other quantities are unchecked. No measured shift was compared for Ga.", "limits": "There is no silicon channel, gate metal or fixed charge, and the layer was put at the interface by hand. The potentials have no explicit long-range electrostatics. PET-MAD's energies favour large dipoles more than r²SCAN's do, so it probably exaggerates differences between layers. The slab's free faces can set its gap. The melt's height is fixed by an assumed volume for each oxide, which the added thickness mostly repeats.", "note": "This is one small glass. Its step scatters from glass to glass by 0.6 to 1.2 V, depending on the layer, so only the mean of many is a prediction. A state's shares are as the DFT code divides it among the atoms, and another division would give other shares.", "zero_of_the_shifts": "The blank only adds HfO₂ to HfO₂, which should shift nothing, yet its vacuum step lies 0.26 ± 0.05 V from that of the stack with no layer, for an unknown cause. So the zero of these shifts is unsure by about that much, and those from the blank were mostly more negative than the measured ones.", "threshold_shift_of_all_cells_V": {"mean": 0.137, "standard_error": 0.067, "cells": 128, "mean_from_the_stack_with_no_layer": 0.402}, "r2SCAN": {"vacuum_step_hafnia_less_silica_eV": -1.345, "slab_gap_eV": 3.986, "highest_filled_state_shares": {"Si": 0.0, "O": 0.94, "Hf": 0.01, "Ga": 0.04}, "lowest_empty_state_shares": {"Si": 0.05, "O": 0.56, "Hf": 0.07, "Ga": 0.33}, "threshold_shift_V": -0.256, "largest_force_left_eV_per_angstrom": 0.067, "dopants": {"Ga": {"effective_coordination_number": 4.22, "oxygen_bond_angstrom": 1.906, "share_of_its_oxygens_on_Si": 0.38, "share_of_its_oxygens_on_Hf": 0.52}}, "Si_O_Si_bridges": 44, "oxygens_on_one_Si": 8, "O_O_bonds": 0}, "structure_from_the_learned_potentials": {"cell_angstrom": [10.5, 10.5, 28.0], "elements": "Si Si Si Si O Si O O O O O O O O Si O Si O O O O Si Si O Si O Si Si O Si O Si O O Si O O Si Si O Si O O O Si O Si O O O O O O O O Si O O O Si O O O O O O Si O O O Si O O O O Hf Hf Hf O O Hf O Hf O Hf O O Hf O O Hf Hf O O Hf Hf O O Hf Hf O O O O Hf O O Hf O Hf O O Hf O O O O O O O Hf O O O O Hf Hf O O O O O Hf Hf O O O O O O O O Hf Hf O O Ga O O Ga Ga O Ga O O Ga O Ga O O Ga Ga O O", "tags": "10110101010010101001100110010000001010010001110011011111001011010101111012222222211112211112212111111122111221212121221211121121221112221212222211111111111111111111", "positions_angstrom": [[4.936, 10.038, 11.497], [0.029, 0.477, 6.029], [3.637, 2.176, 11.55], [1.312, 1.164, 9.678], [0.359, 4.674, 5.39], [9.402, 2.679, 10.917], [9.82, 3.483, 7.412], [8.592, 1.358, 11.497], [0.684, 6.24, 7.6], [6.468, 10.208, 11.1], [0.181, 1.954, 5.378], [3.672, 9.9, 7.681], [9.527, 7.619, 9.928], [10.15, 7.222, 5.401], [4.338, 4.094, 9.263], [7.643, 7.976, 5.479], [10.182, 6.409, 8.968], [6.54, 6.491, 7.277], [8.519, 3.264, 5.109], [3.948, 9.817, 10.236], [8.813, 8.104, 17.852], [5.299, 6.483, 8.289], [2.772, 0.63, 7.08], [3.384, 3.323, 12.704], [8.06, 10.398, 11.003], [7.267, 3.893, 7.331], [9.726, 9.904, 8.55], [2.364, 6.344, 10.05], [4.418, 3.445, 7.781], [9.18, 8.419, 5.906], [9.658, 9.838, 5.23], [4.358, 3.107, 6.21], [4.987, 6.878, 5.198], [2.139, 1.494, 8.308], [7.467, 5.692, 13.247], [1.559, 10.446, 6.238], [4.727, 8.685, 12.427], [0.732, 6.16, 5.97], [6.57, 6.749, 5.689], [5.168, 7.977, 8.896], [3.713, 6.039, 5.861], [9.44, 8.628, 7.525], [3.912, 6.239, 7.465], [4.479, 2.918, 10.354], [3.798, 8.858, 8.952], [3.034, 6.672, 11.511], [8.556, 4.02, 8.286], [9.779, 0.637, 7.474], [4.524, 0.954, 12.154], [7.976, 6.522, 11.925], [2.232, 6.563, 5.468], [0.106, 2.17, 9.96], [5.479, 5.276, 9.354], [8.679, 9.167, 11.854], [8.418, 3.353, 9.767], [9.15, 7.635, 11.549], [7.074, 5.351, 5.038], [8.817, 5.601, 8.609], [0.798, 5.961, 10.08], [9.993, 3.36, 5.801], [10.384, 7.335, 12.517], [2.304, 1.458, 10.943], [3.708, 4.437, 5.513], [0.624, 10.152, 9.434], [3.584, 1.677, 6.121], [6.86, 6.755, 14.351], [7.146, 3.866, 5.707], [2.983, 4.925, 9.571], [2.612, 7.747, 9.213], [8.431, 10.184, 9.446], [3.536, 7.598, 12.723], [5.812, 2.971, 5.476], [3.988, 2.622, 18.871], [0.619, 6.548, 22.909], [7.623, 6.548, 22.902], [4.122, 10.429, 21.431], [5.872, 2.594, 22.532], [7.622, 10.431, 21.433], [5.872, 4.064, 21.139], [9.374, 6.593, 20.946], [9.371, 2.593, 22.538], [0.751, 3.391, 14.981], [4.236, 9.436, 17.704], [0.556, 0.213, 19.328], [0.32, 8.977, 17.067], [5.873, 6.592, 20.946], [9.372, 4.065, 21.148], [3.95, 3.982, 17.376], [2.146, 5.082, 17.219], [4.14, 5.296, 19.082], [7.512, 9.665, 17.457], [7.622, 5.179, 21.429], [7.618, 3.741, 22.959], [0.671, 5.383, 19.363], [0.622, 5.181, 21.434], [7.78, 4.151, 17.657], [4.125, 0.197, 19.315], [3.754, 4.025, 15.187], [0.488, 3.744, 17.057], [2.271, 1.299, 18.75], [2.367, 8.444, 13.438], [7.661, 2.749, 19.127], [2.368, 1.345, 20.949], [2.371, 9.317, 21.148], [9.399, 1.432, 18.797], [6.245, 4.648, 12.965], [5.909, 3.393, 17.346], [0.62, 10.431, 21.434], [5.874, 1.341, 20.949], [5.73, 6.602, 18.646], [2.368, 6.596, 20.951], [2.407, 2.548, 16.899], [4.122, 5.18, 21.43], [4.148, 8.951, 15.652], [4.124, 6.546, 22.904], [7.636, 0.218, 19.269], [9.371, 9.316, 21.143], [4.123, 3.739, 22.957], [5.808, 0.408, 17.334], [5.873, 9.314, 21.142], [5.851, 1.727, 18.87], [6.123, 8.49, 18.389], [7.611, 5.536, 19.298], [0.621, 1.299, 22.909], [3.863, 7.829, 18.839], [9.548, 6.576, 18.911], [2.372, 2.593, 22.534], [9.39, 0.051, 17.229], [7.62, 8.99, 22.959], [0.619, 8.991, 22.96], [9.585, 5.263, 17.327], [0.636, 2.64, 18.729], [2.236, 6.643, 18.696], [2.37, 7.844, 22.536], [4.122, 8.988, 22.958], [0.622, 3.741, 22.962], [6.856, 8.61, 15.872], [7.622, 1.298, 22.908], [1.925, 7.527, 16.786], [4.121, 1.297, 22.903], [2.372, 4.066, 21.145], [9.371, 1.344, 20.952], [5.872, 7.842, 22.532], [9.371, 7.842, 22.532], [4.471, 6.28, 16.514], [9.169, 2.763, 17.082], [0.533, 7.764, 14.148], [1.232, 5.959, 14.4], [9.752, 7.724, 15.587], [10.428, 4.522, 13.675], [2.638, 6.186, 15.662], [2.96, 0.994, 14.387], [5.354, 7.498, 15.282], [8.743, 5.13, 14.128], [0.917, 9.409, 15.162], [8.061, 7.103, 15.837], [4.11, 6.512, 13.872], [2.677, 9.797, 14.793], [0.633, 7.899, 18.861], [9.966, 3.618, 12.11], [4.533, 4.54, 13.544], [2.487, 2.602, 14.899], [2.324, 10.21, 17.442], [6.999, 6.016, 16.989]]}, "structure_after_r2SCAN": {"cell_angstrom": [10.5, 10.5, 28.0], "elements": "Si Si Si Si O Si O O O O O O O O Si O Si O O O O Si Si O Si O Si Si O Si O Si O O Si O O Si Si O Si O O O Si O Si O O O O O O O O Si O O O Si O O O O O O Si O O O Si O O O O Hf Hf Hf O O Hf O Hf O Hf O O Hf O O Hf Hf O O Hf Hf O O Hf Hf O O O O Hf O O Hf O Hf O O Hf O O O O O O O Hf O O O O Hf Hf O O O O O Hf Hf O O O O O O O O Hf Hf O O Ga O O Ga Ga O Ga O O Ga O Ga O O Ga Ga O O", "tags": "10110101010010101001100110010000001010010001110011011111001011010101111012222222211112211112212111111122111221212121221211121121221112221212222211111111111111111111", "positions_angstrom": [[4.876, 10.039, 11.469], [0.029, 0.477, 6.029], [3.55, 2.136, 11.494], [1.267, 1.157, 9.649], [0.359, 4.674, 5.39], [9.331, 2.662, 10.878], [9.82, 3.483, 7.412], [8.558, 1.325, 11.478], [0.684, 6.24, 7.6], [6.402, 10.217, 11.05], [0.181, 1.954, 5.378], [3.672, 9.9, 7.681], [9.522, 7.658, 9.838], [10.15, 7.222, 5.401], [4.307, 4.086, 9.249], [7.643, 7.976, 5.479], [10.173, 6.416, 8.932], [6.54, 6.491, 7.277], [8.519, 3.264, 5.109], [3.879, 9.799, 10.219], [8.469, 8.129, 17.722], [5.299, 6.483, 8.289], [2.772, 0.63, 7.08], [3.175, 3.331, 12.555], [7.998, 10.385, 10.967], [7.267, 3.893, 7.331], [9.726, 9.904, 8.55], [2.323, 6.324, 9.93], [4.418, 3.445, 7.781], [9.18, 8.419, 5.906], [9.658, 9.838, 5.23], [4.358, 3.107, 6.21], [4.987, 6.878, 5.198], [2.139, 1.494, 8.308], [7.203, 5.671, 12.872], [1.559, 10.446, 6.238], [4.637, 8.676, 12.374], [0.732, 6.16, 5.97], [6.57, 6.749, 5.689], [5.139, 7.969, 8.911], [3.713, 6.039, 5.861], [9.44, 8.628, 7.525], [3.912, 6.239, 7.465], [4.415, 2.891, 10.324], [3.764, 8.845, 8.929], [3.038, 6.652, 11.354], [8.556, 4.02, 8.286], [9.779, 0.637, 7.474], [4.473, 0.956, 12.131], [7.769, 6.453, 11.546], [2.232, 6.563, 5.468], [0.064, 2.164, 9.945], [5.44, 5.275, 9.364], [8.572, 9.105, 11.789], [8.35, 3.309, 9.724], [8.978, 7.577, 11.393], [7.074, 5.351, 5.038], [8.817, 5.601, 8.609], [0.76, 5.957, 10.057], [9.993, 3.36, 5.801], [10.085, 7.127, 12.452], [2.244, 1.385, 10.914], [3.708, 4.437, 5.513], [0.61, 10.138, 9.428], [3.584, 1.677, 6.121], [6.542, 6.775, 13.857], [7.146, 3.866, 5.707], [2.921, 4.89, 9.479], [2.554, 7.747, 9.114], [8.41, 10.189, 9.419], [3.363, 7.654, 12.557], [5.812, 2.971, 5.476], [3.72, 2.443, 18.516], [0.289, 6.318, 22.436], [7.292, 6.318, 22.429], [3.792, 10.199, 20.958], [5.541, 2.364, 22.059], [7.291, 10.201, 20.96], [5.541, 3.834, 20.666], [9.044, 6.363, 20.473], [9.04, 2.363, 22.065], [0.5, 3.533, 14.77], [3.828, 9.151, 17.3], [0.23, -0.068, 18.762], [0.082, 9.072, 16.874], [5.543, 6.362, 20.473], [9.042, 3.835, 20.675], [3.689, 3.837, 17.064], [1.96, 5.094, 16.821], [3.864, 5.13, 18.68], [7.204, 9.557, 17.008], [7.292, 4.949, 20.956], [7.287, 3.511, 22.486], [0.353, 5.132, 18.826], [0.292, 4.951, 20.961], [7.484, 4.026, 17.172], [3.77, -0.023, 18.854], [3.524, 4.081, 14.934], [0.254, 3.777, 16.91], [2.006, 1.191, 18.32], [2.132, 8.517, 13.105], [7.356, 2.596, 18.65], [2.038, 1.115, 20.476], [2.04, 9.087, 20.675], [9.074, 1.323, 18.34], [6.016, 4.575, 12.65], [5.61, 3.258, 16.897], [0.289, 10.201, 20.962], [5.543, 1.111, 20.476], [5.444, 6.48, 18.175], [2.038, 6.366, 20.478], [2.107, 2.528, 16.589], [3.791, 4.95, 20.957], [3.96, 9.022, 15.207], [3.793, 6.316, 22.432], [7.299, 0.089, 18.833], [9.04, 9.086, 20.67], [3.792, 3.509, 22.484], [5.478, 0.259, 16.898], [5.542, 9.084, 20.669], [5.579, 1.533, 18.416], [5.764, 8.357, 17.849], [7.291, 5.349, 18.827], [0.291, 1.069, 22.436], [3.61, 7.669, 18.656], [9.198, 6.473, 18.429], [2.041, 2.363, 22.062], [9.043, 0.004, 16.754], [7.29, 8.76, 22.486], [0.288, 8.761, 22.487], [9.267, 5.206, 16.845], [0.344, 2.448, 18.441], [1.991, 6.53, 18.341], [2.04, 7.614, 22.063], [3.792, 8.758, 22.486], [0.292, 3.511, 22.489], [6.753, 8.519, 15.399], [7.292, 1.068, 22.435], [1.989, 7.667, 16.539], [3.79, 1.067, 22.431], [2.041, 3.836, 20.673], [9.041, 1.114, 20.479], [5.542, 7.612, 22.059], [9.04, 7.612, 22.059], [4.346, 6.429, 16.264], [8.979, 2.714, 16.728], [0.316, 7.788, 13.981], [1.086, 6.047, 14.191], [9.542, 7.661, 15.426], [10.238, 4.722, 13.508], [2.54, 6.24, 15.377], [2.525, 1.07, 14.02], [5.188, 7.589, 14.909], [8.459, 5.259, 13.902], [0.653, 9.396, 14.905], [7.884, 6.894, 15.308], [3.846, 6.531, 13.718], [2.392, 9.875, 14.511], [0.348, 7.691, 18.428], [9.808, 3.692, 12.018], [4.336, 4.568, 13.326], [2.17, 2.702, 14.564], [2.028, 10.22, 16.937], [6.805, 5.897, 16.501]]}, "run_times": ["melt and quench of 2 cells with the learned potential PET-MAD, 64 runs (164 atoms): 2,658 to 6,344 s each on 4 vCPUs (AMD EPYC, Intel Xeon).", "r²SCAN relaxation, 128 runs (164 atoms): 89 to 1,094 s each on 16 vCPUs (AMD EPYC, Intel Xeon).", "HSE06 single point, 4 runs (164 atoms): 358 to 728 s each on 16 vCPUs (AMD EPYC, Intel Xeon)."]}